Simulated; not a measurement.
{"formula": "RbNaCeF6", "space_group": "P-31c", "property": "electric field gradients and quadrupole couplings", "method": {"name": "r²SCAN", "program": "dft", "known_error": "In our tests on 74 crystals, 83 quadrupole couplings of various elements lay typically 10% from the measured ones, and within 25% four times in five, though small ones can be far off."}, "notes": ["The gradients are for atoms at rest. Vzz is the tensor's principal value of largest size. A coupling is the size of eQVzz/h, for the isotope's tabulated quadrupole moment Q (Stone, IAEA, INDC(NDS)-0833, 2021).", "Spin–orbit coupling is left out, which can move the gradients at and beside Ce. In our tests it moved some heavy elements' by next to nothing, and Bi's in Bi₂Se₃ by over half.", "The remaining notes are on the crystal's structure and ground state.", "The gap of a halide in r²SCAN is typically 25 to 35% too narrow, by our tests."], "values": {"sites": {"Rb": {"Vzz_1e21_V_per_m2": -0.81, "asymmetry": 0.0, "isotope": "87Rb", "quadrupole_coupling_size_MHz": 2.62, "highest_NQR_line_MHz": 1.31}, "Na": {"Vzz_1e21_V_per_m2": 0.28, "asymmetry": 0.0, "Vzz_axis": "along c", "isotope": "23Na", "quadrupole_coupling_size_MHz": 0.703, "highest_NQR_line_MHz": 0.352}, "Ce": {"Vzz_1e21_V_per_m2": 10.2, "asymmetry": 0.0}, "F": {"Vzz_1e21_V_per_m2": 2.22, "asymmetry": 0.18}}}, "structure": {"cell": {"a": 6.037, "c": 11.594}, "sites": [["Rb", "2b", 0, 0, 0], ["Na", "2c", "1/3", "2/3", 0.25], ["Ce", "2d", "2/3", "1/3", 0.25], ["F", "12i", 0.0169, 0.3807, 0.6493]], "relaxed_in": "r²SCAN", "starting_structure": "a calculated one from the Alexandria database"}, "ground_state": {"method": "r²SCAN", "program": "dft", "energy_above_hull_meV_per_atom": 65, "magnetic_order": "none"}, "run_times": {"this_property": ["r²SCAN single point with electric field gradients (18 atoms, 144 k-points): 81 s on 4 vCPUs (Intel Xeon)."]}}